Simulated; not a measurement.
{"formula": "La2Rh3AuSb4", "space_group": "P-4m2", "property": "Bader charges", "method": {"name": "r²SCAN, with Bader's analysis of the density", "program": "our DFT code", "known_error": "In our tests on over 100 crystals, our DFT code's and VASP's mean charges of an element differed by 0.01 e in the median, and by about 0.3 e at most, in perchlorates, where our DFT code's match a calculation with all the electrons."}, "notes": ["Sites are numbered by element in the order of the structure's list, and are given only where an element's atoms differ by 0.05 e or more.", "A Bader charge is not an oxidation state: in a salt it's usually smaller, and in an alloy it also counts how the atoms share the space.", "Our own script averages the atoms' charges, and gives any maximum of the density on a bond between two like atoms of a non-metal or metalloid to those atoms.", "Electrons between the atoms, as in an electride, count as an atom's unless the density has a maximum there.", "The values leave out spin–orbit coupling."], "structure": {"cell": {"a": 4.631, "c": 10.452}, "sites": [["La", "2g", 0, 0.5, 0.2487], ["Rh", "1a", 0, 0, 0], ["Rh", "2g", 0, 0.5, 0.6155], ["Au", "1b", 0.5, 0.5, 0], ["Sb", "1c", 0.5, 0.5, 0.5], ["Sb", "1d", 0, 0, 0.5], ["Sb", "2g", 0, 0.5, 0.8624]], "relaxed_in": "r²SCAN", "starting_structure": "a calculated one from the Alexandria database"}, "values": {"mean_charges_e": {"La": 1.6, "Rh": -0.85, "Au": -0.77, "Sb": 0.03}, "charges_of_unlike_sites_e": {"Rh1": -0.68, "Rh2": -0.93, "Sb1": 0.08, "Sb2": 0.09, "Sb3": -0.03}, "mean_basin_volumes_Å3": {"La": 22.9, "Rh": 21.2, "Au": 23.3, "Sb": 22.9}}, "ground_state": {"method": "r²SCAN", "program": "our DFT code", "energy_above_hull_meV_per_atom": 38, "magnetic_order": "none"}, "run_times": {"this_property": ["Our DFT code, r²SCAN single point with Bader charges (10 atoms, 384 k-points): 48 s on 4 vCPUs (AMD EPYC)."]}}